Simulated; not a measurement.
{"formula": "BaYPd2", "space_group": "P4/mmm", "property": "Bader charges", "method": {"name": "r²SCAN, with Bader's analysis of the density", "program": "our DFT code", "known_error": "In our tests on over 100 crystals, our DFT code's and VASP's mean charges of an element differed by 0.01 e in the median, and by about 0.3 e at most, in perchlorates, where our DFT code's match a calculation with all the electrons."}, "notes": ["A Bader charge is not an oxidation state: in a salt it's usually smaller, and in an alloy it also counts how the atoms share the space.", "Our own script averages the atoms' charges, and gives any maximum of the density on a bond between two like atoms of a non-metal or metalloid to those atoms.", "Electrons between the atoms, as in an electride, count as an atom's unless the density has a maximum there."], "values": {"mean_charges_e": {"Ba": 1.09, "Y": 1.69, "Pd": -1.39}, "mean_basin_volumes_Å3": {"Ba": 26.7, "Y": 15.4, "Pd": 28.8}}, "structure": {"cell": {"a": 3.63, "c": 7.573}, "sites": [["Ba", "1a", 0, 0, 0], ["Y", "1b", 0, 0, 0.5], ["Pd", "2h", 0.5, 0.5, 0.303]], "relaxed_in": "r²SCAN", "starting_structure": "a calculated one from the Alexandria database"}, "ground_state": {"method": "r²SCAN", "program": "our DFT code", "energy_above_hull_meV_per_atom": 38, "magnetic_order": "none"}, "run_times": {"this_property": ["Our DFT code, r²SCAN single point with Bader charges (4 atoms, 1,944 k-points): 31 s on 4 vCPUs (Intel Xeon)."]}}